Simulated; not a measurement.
{"formula": "CaY2Zr3N6", "space_group": "C2/m", "property": "orbital make-up of the electronic states", "method": {"name": "r²SCAN, with Löwdin's projections of the states", "program": "our DFT code", "known_error": "In our tests on 61 crystals, our DFT code and VASP agreed within 0.05 eV on a centre and 1 point on a share nine times in ten, but another choice of orbitals often changes a share by 10 to 60% of itself, and typically moves a centre by 0.1 eV, or by 0.3 for an early metal's d and 0.7 for a metal's p."}, "notes": ["Our DFT code projects the states on free atoms' orbitals, made orthogonal by Löwdin's method, and our own script averages over energy, so counts and shares are approximate.", "A shell's centre is the mean energy of the middle 80% of its filled states, over all its element's atoms, and its marks are the means around their 10% and 90% points. Its count includes its share of the bonds, so a formally empty shell has one too.", "What a shell has below the lowest energy that is counted, as in the 2s bands of N, O and F, is left out, so its count can be short.", "Energies are from the Fermi level, and states are counted down to −12 eV. A shell may have gaps between its marks, so its centre is a mean and needn't be a level. Weight in a distant band can pull a mark far out, and the centre too.", "Densities of states are of both spins, and are converged to about 5%, except beside narrow peaks and in dips. Those at the Fermi level are averaged over about 0.1 eV, so beside a steep edge they take in its tail.", "The rest of the states lies in shells that aren't named, such as most elements' outer s, or in no orbital, as between the atoms. Most metals' empty p shells aren't projected on, so their neighbours' counts and shares take in part of that weight.", "The empty d shell of Ca is projected on for the shares, and not for the counts.", "The d shells of Ca and Y are wide enough to take in part of the neighbours' states, so their weight in the filled states and at the Fermi level can be too high."], "values": {"filled_shells": {"Y 4d": {"electrons_per_atom": 1.6, "centre_eV": -3.83, "lower_mark_eV": -5.6, "upper_mark_eV": -0.7}, "Zr 4d": {"electrons_per_atom": 2.2, "centre_eV": -4.25, "lower_mark_eV": -5.7, "upper_mark_eV": -1.2}, "N 2p": {"electrons_per_atom": 4.2, "centre_eV": -4.16, "lower_mark_eV": -5.5, "upper_mark_eV": -2.9}}, "states_at_the_fermi_level_per_eV_per_atom": 0.2, "mean_states_per_eV_per_atom_in_ranges_from_the_fermi_level": {"−1.5 to 0 eV": 0.11, "−0.3 to 0 eV": 0.19, "0 to 0.3 eV": 0.21, "0 to 1.5 eV": 0.29}, "shares_at_the_fermi_level_percent": {"Zr 4d": 48, "Y 4d": 25, "N 2p": 18, "Ca 3d": 6, "the rest": 3}, "states_at_the_fermi_level_per_eV_per_atom_of_its_element": {"Ca 3d": 0.13, "Y 4d": 0.29, "Zr 4d": 0.38, "N 2p": 0.071}}, "structure": {"cell": {"a": 14.596, "b": 3.318, "c": 6.722, "beta": 104.3}, "sites": [["Ca", "2a", 0, 0, 0], ["Y", "4i", 0.3344, 0, 0.6694], ["Zr", "2c", 0, 0, 0.5], ["Zr", "4i", 0.3346, 0, 0.1666], ["N", "4i", 0.1626, 0, 0.5931], ["N", "4i", 0.173, 0, 0.0727], ["N", "4i", 0.4949, 0, 0.2681]], "relaxed_in": "r²SCAN", "starting_structure": "a calculated one from the Alexandria database"}, "ground_state": {"method": "r²SCAN", "program": "our DFT code", "energy_above_hull_meV_per_atom": 0, "magnetic_order": "none"}, "notes_on_the_results": {"notes": ["Within 1.5 eV of the Fermi level the density of states, per eV and atom and averaged over about 0.1 eV, is highest (0.40) at the upper end of that range. Within 1.5 eV of the Fermi level it is lowest (0.033) at the lower end of that range."]}, "run_times": {"this_property": ["Our DFT code, r²SCAN single point with density of states, 2 runs (12 atoms, 726 k-points, 4,000-point k-mesh for the density of states): 66 to 75 s each on 16 vCPUs (AMD EPYC).", "Of these, the runs added for the analysis of the shells (methods run: r²SCAN) used 18 vCPU-minutes.", "Of these, the runs added for the analysis of the Fermi level (methods run: r²SCAN) used 20 vCPU-minutes.", "A calculation may also rest on runs that weren't added for it."]}}